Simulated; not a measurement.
{"formula": "Sr3OS2", "space_group": "C2/c", "property": "effective masses", "method": {"name": "r²SCAN without spin–orbit coupling or phonons, as the bare bands' conductivity masses, averaged over each edge's carriers at 300 K", "program": "The DFT code and BoltzTraP2 26.3.1", "known_error": "In our tests against HSE06 with spin–orbit coupling, r²SCAN's mean masses were 8% off for the electrons of 12 semiconductors and 13% off for the holes of nine, which were mostly too light."}, "notes": ["A carrier's mass is the harmonic mean over directions.", "The distance to the next band is the least at one k-point, among the states within 0.1 eV of the edge.", "Coordinates of k are in the reciprocal axes of the conventional cell.", "The remaining notes are on the crystal's structure and ground state.", "The gap in r²SCAN is typically 20 to 30% too narrow, by our tests."], "structure": {"cell": {"a": 12.861, "b": 5.972, "c": 8.011, "beta": 108.15}, "sites": [["Sr", "4e", 0, 0.0467, 0.25], ["Sr", "8f", 0.1464, 0.4998, 0.5733], ["O", "4e", 0, 0.4586, 0.25], ["S", "8f", 0.1709, 0.0008, 0.0854]], "relaxed_in": "r²SCAN", "starting_structure": "a calculated one from the Alexandria database"}, "values": {"electron_mass_mₑ": 0.63, "electron_masses_by_direction_mₑ": {"at 12° from [10−1]": 0.42, "along b": 0.71, "at 16° from [101]": 1.0}, "electron_density_of_states_mass_mₑ": 1.0, "effective_density_of_conduction_states_at_300_K_per_cm3": 2.6e+19, "conduction_bottom_at": "near k = (0.9, 0, −0.04)", "distance_to_the_next_conduction_band_eV": 0.0, "hole_mass_mₑ": 0.81, "hole_masses_by_direction_mₑ": {"at 3° from c": 0.39, "at 3° from the normal to the bc plane": 1.3, "along b": 2.9}, "hole_density_of_states_mass_mₑ": 1.0, "effective_density_of_valence_states_at_300_K_per_cm3": 2.6e+19, "valence_top_at": "Γ", "distance_to_the_next_valence_band_eV": 0.23}, "ground_state": {"method": "r²SCAN", "program": "dft", "energy_above_hull_meV_per_atom": 114, "magnetic_order": "none"}, "run_times": {"this_property": ["r²SCAN single point with band energies, 5 runs (12 atoms, 36 k-points): from 9 s (bands at 58 k-points) to 44 s (bands at 320 k-points) on 16 vCPUs, summing to 93 s.", "r²SCAN single point with band energies, 2 runs (12 atoms, 36 k-points): 7 s (bands at 1 k-point) and 11 s (bands at 52 k-points) on 4 vCPUs (AMD EPYC).", "BoltzTraP2, band interpolation and Boltzmann transport (12 atoms, 5 bands, 604 irreducible k-points): 26 s on 4 vCPUs (Intel Xeon).", "Together these used 28 vCPU-minutes."]}}